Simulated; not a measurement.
{"material": "amorphous SiO₂/largely crystalline HfO₂ with an oxide layer of U, at 3.6×10¹⁴ cations/cm²", "family": "thinner and thicker dipole layers between amorphous silica and largely crystalline hafnia", "design": {"dopant": "U", "codopant": null, "share": 50, "cations": 4}, "added_cations_1e14_per_cm2": {"U": 3.63}, "method": "Learned potentials made this structure. NEP89 quenched the two films, and PET-MAD relaxed them, and then, with every mass set to 25 u, melted the middle of the stack at 5000 K, held it at 3200 K for 4.5 ps, cooled it to 1400 K in 9 ps and then to 100 K, and relaxed it. r²SCAN at 500 eV (PAW, Γ point, dipole correction) then relaxed it for up to 12 steps, towards 0.12 eV/Å. Atoms tagged 0 stayed where the potentials put them, and those tagged 2 moved as one body. The undoped stacks' and crystalline oxides' values were calculated beforehand in the DFT code, with the same PAW files. A threshold shift is the vacuum step of a blank, which is the same stack with a layer of HfO₂, less this stack's. The blank's layer has as many cations as this one. What HSE06 adds to the blank is taken from a blank with eight. No cell was tested for whether bonds still join the silica to the hafnia.", "check_against_measurements": "At this dose the method failed its check. With La, Al and Y, mean shifts from the blank were 0.165 V off, where predicting no shift gives 0.166, though the three came out in the measured order. From the stack with no layer, which wasn't the check's zero, they were 0.05 V off. The measured values were interpolated or scaled from other doses, and the other elements and quantities are unchecked at this one. No measured shift was compared for U.", "limits": "There is no silicon channel, gate metal or fixed charge, and the layer was put at the interface by hand. The potentials have no explicit long-range electrostatics. PET-MAD's energies favour large dipoles more than r²SCAN's do, so it probably exaggerates differences between layers. The slab's free faces can set its gap. The melt's height is fixed by an assumed volume for each oxide, which the added thickness mostly repeats.", "note": "This is one small glass. Its step scatters from glass to glass by 0.6 to 1.2 V, depending on the layer, so only the mean of many is a prediction. A state's shares are as the DFT code divides it among the atoms, and another division would give other shares.", "zero_of_the_shifts": "The blank only adds HfO₂ to HfO₂, which should shift nothing, yet its vacuum step lies 0.21 ± 0.05 V from that of the stack with no layer, for an unknown cause. So the zero of these shifts is unsure by about that much, and those from the blank were mostly more negative than the measured ones.", "threshold_shift_of_all_cells_V": {"mean": -0.295, "standard_error": 0.068, "cells": 122, "mean_from_the_stack_with_no_layer": -0.094}, "r2SCAN": {"vacuum_step_hafnia_less_silica_eV": -1.511, "slab_gap_eV": 1.817, "highest_filled_state_shares": {"O": 0.74, "Si": 0.01, "Hf": 0.01, "U": 0.25}, "lowest_empty_state_shares": {"O": 0.16, "Si": 0.0, "Hf": 0.01, "U": 0.83}, "threshold_shift_V": -0.195, "largest_force_left_eV_per_angstrom": 0.083, "dopants": {"U": {"effective_coordination_number": 4.92, "oxygen_bond_angstrom": 2.016, "share_of_its_oxygens_on_Si": 0.11, "share_of_its_oxygens_on_Hf": 0.63}}, "Si_O_Si_bridges": 44, "oxygens_on_one_Si": 8, "O_O_bonds": 0}, "structure_from_the_learned_potentials": {"cell_angstrom": [10.5, 10.5, 29.0], "elements": "O O O O O Si Si O Si Si Si Si O O O O O O Si O O O Si O Si Si O Si Si O O O O O O Si O O O O Si O O O O Si Si Si O O O Si Si Si O O O O O O O Si O O O Si O O Si Si O O Hf Hf O Hf Hf O Hf O O O O O Hf O O O O Hf O O Hf Hf Hf Hf Hf O Hf O O Hf Hf O O O O O O O O Hf O O Hf O Hf O O O O O Hf O O Hf O O O O O Hf O O O O Hf O Hf O O O Hf O U O O U O U O O O O O U O O O O", "tags": "1110001010101101001111000100110001011100111010110101001111011100011100002121211222111211111221211111222121112222222222212111111221222111211212221111111111111111", "positions_angstrom": [[7.325, 0.791, 9.79], [1.357, 7.94, 9.949], [5.131, 3.44, 17.588], [3.056, 2.138, 5.498], [9.836, 2.84, 7.79], [6.588, 8.017, 8.747], [9.212, 8.25, 11.569], [6.633, 6.939, 7.543], [2.89, 8.299, 9.625], [5.746, 5.693, 7.055], [6.301, 1.474, 10.838], [9.728, 3.36, 6.236], [9.055, 9.641, 10.745], [8.745, 5.961, 15.924], [7.892, 8.933, 8.592], [10.218, 8.61, 12.756], [4.562, 0.267, 6.665], [6.863, 2.815, 7.73], [6.548, 6.871, 11.698], [2.73, 3.446, 17.573], [5.252, 0.117, 15.957], [6.331, 7.409, 10.201], [1.737, 2.535, 6.331], [1.404, 1.349, 7.407], [3.181, 6.99, 6.91], [0.532, 6.552, 10.05], [0.522, 5.616, 8.739], [4.098, 9.515, 7.531], [0.262, 2.966, 13.51], [9.101, 6.884, 19.732], [2.936, 9.624, 8.683], [5.341, 8.984, 8.42], [10.031, 4.957, 6.361], [9.268, 1.651, 19.488], [1.696, 6.51, 6.509], [1.557, 1.751, 11.151], [3.638, 8.727, 11.048], [2.278, 3.197, 11.014], [3.284, 7.019, 8.545], [5.412, 4.876, 8.416], [3.857, 10.184, 11.844], [0.564, 1.586, 9.896], [2.084, 5.557, 16.096], [1.871, 3.975, 7.1], [0.206, 6.679, 17.869], [6.883, 3.196, 6.136], [2.106, 4.565, 11.872], [3.966, 0.406, 15.041], [3.531, 8.483, 6.409], [3.554, 5.243, 11.99], [0.426, 2.668, 5.375], [4.989, 5.385, 12.702], [5.512, 3.273, 8.53], [0.095, 1.511, 8.363], [9.573, 7.044, 10.527], [7.849, 7.634, 12.27], [1.166, 5.646, 11.189], [3.86, 2.115, 15.037], [6.562, 4.777, 6.006], [3.812, 1.206, 17.926], [6.108, 5.254, 16.157], [8.452, 10.222, 9.363], [9.449, 0.382, 8.265], [4.343, 6.039, 6.33], [8.344, 2.953, 5.528], [7.972, 2.129, 13.462], [5.563, 2.689, 10.035], [5.378, 7.014, 12.876], [0.892, 5.282, 7.201], [4.426, 1.811, 6.288], [4.299, 2.592, 7.712], [5.72, 2.302, 5.44], [7.421, 1.756, 23.195], [0.525, 2.737, 19.47], [2.168, 0.612, 23.614], [9.039, 0.097, 18.117], [3.92, 1.762, 23.194], [0.864, 1.477, 17.723], [2.225, 10.474, 18.385], [2.165, 5.866, 23.622], [0.417, 3.015, 21.616], [9.168, 8.305, 23.563], [5.663, 4.1, 19.955], [8.252, 8.564, 14.983], [3.944, 2.699, 19.341], [5.672, 0.612, 23.617], [2.167, 4.224, 19.871], [3.869, 9.186, 18.05], [9.179, 3.233, 13.287], [2.026, 2.154, 16.214], [5.722, 6.818, 19.791], [0.415, 5.541, 21.807], [3.916, 7.016, 23.192], [0.34, 8.047, 19.52], [9.168, 9.673, 22.085], [5.602, 0.086, 18.025], [7.356, 8.068, 19.526], [1.294, 4.185, 13.228], [5.79, 5.295, 18.263], [7.616, 4.07, 18.064], [9.166, 5.864, 23.625], [0.417, 1.758, 23.195], [5.669, 9.677, 22.089], [5.6, 1.534, 19.671], [5.668, 5.868, 23.621], [9.276, 4.193, 19.968], [7.411, 9.293, 17.895], [0.402, 9.459, 18.122], [7.42, 0.29, 21.797], [5.667, 3.054, 23.569], [9.169, 3.05, 23.577], [2.167, 9.679, 22.086], [2.164, 8.307, 23.558], [0.417, 8.267, 21.605], [7.418, 7.013, 23.194], [0.417, 0.294, 21.799], [9.167, 4.423, 22.102], [7.427, 3.013, 21.616], [5.664, 8.308, 23.564], [5.584, 7.892, 15.694], [3.918, 8.268, 21.606], [2.159, 9.324, 20.027], [7.353, 2.606, 19.489], [5.681, 9.375, 19.889], [7.068, 2.518, 14.74], [3.978, 7.875, 19.528], [9.421, 0.28, 16.171], [7.422, 8.262, 21.607], [3.917, 5.54, 21.809], [7.327, 1.29, 17.912], [3.921, 0.294, 21.801], [5.668, 4.428, 22.099], [2.17, 3.053, 23.569], [0.593, 8.662, 15.303], [7.352, 6.667, 17.924], [0.224, 4.086, 17.872], [0.416, 7.015, 23.191], [9.091, 9.412, 19.939], [5.506, 3.377, 15.543], [9.166, 0.607, 23.615], [4.054, 6.294, 18.025], [7.42, 5.54, 21.808], [2.165, 4.426, 22.098], [3.92, 3.016, 21.612], [7.16, 7.053, 15.582], [2.503, 0.2, 15.825], [0.682, 1.726, 12.519], [2.116, 5.425, 17.908], [0.539, 2.474, 15.006], [9.979, 9.826, 14.519], [4.988, 4.455, 13.974], [3.892, 10.27, 13.499], [8.704, 0.654, 13.606], [2.625, 0.574, 11.285], [7.066, 2.081, 12.119], [9.138, 5.407, 18.118], [2.105, 6.895, 19.527], [6.321, 5.232, 11.698], [5.244, 0.345, 11.324], [2.2, 1.563, 19.826]]}, "structure_after_r2SCAN": {"cell_angstrom": [10.5, 10.5, 29.0], "elements": "O O O O O Si Si O Si Si Si Si O O O O O O Si O O O Si O Si Si O Si Si O O O O O O Si O O O O Si O O O O Si Si Si O O O Si Si Si O O O O O O O Si O O O Si O O Si Si O O Hf Hf O Hf Hf O Hf O O O O O Hf O O O O Hf O O Hf Hf Hf Hf Hf O Hf O O Hf Hf O O O O O O O O Hf O O Hf O Hf O O O O O Hf O O Hf O O O O O Hf O O O O Hf O Hf O O O Hf O U O O U O U O O O O O U O O O O", "tags": "1110001010101101001111000100110001011100111010110101001111011100011100002121211222111211111221211111222121112222222222212111111221222111211212221111111111111111", "positions_angstrom": [[7.362, 0.789, 9.77], [1.356, 7.919, 9.96], [5.322, 3.093, 17.468], [3.056, 2.138, 5.498], [9.836, 2.84, 7.79], [6.588, 8.017, 8.747], [9.21, 8.16, 11.514], [6.633, 6.939, 7.543], [2.882, 8.278, 9.6], [5.746, 5.693, 7.055], [6.32, 1.441, 10.808], [9.728, 3.36, 6.236], [9.059, 9.579, 10.738], [8.921, 5.563, 15.808], [7.892, 8.933, 8.592], [10.292, 8.424, 12.661], [4.562, 0.267, 6.665], [6.863, 2.815, 7.73], [6.569, 6.771, 11.651], [2.926, 3.165, 17.438], [5.355, -0.161, 15.831], [6.323, 7.415, 10.204], [1.737, 2.535, 6.331], [1.404, 1.349, 7.407], [3.181, 6.99, 6.91], [0.552, 6.518, 10.057], [0.522, 5.616, 8.739], [4.098, 9.515, 7.531], [0.32, 2.818, 13.49], [9.244, 6.515, 19.59], [2.936, 9.624, 8.683], [5.341, 8.984, 8.42], [10.031, 4.957, 6.361], [9.397, 1.309, 19.369], [1.696, 6.51, 6.509], [1.605, 1.669, 11.116], [3.689, 8.638, 10.996], [2.299, 3.127, 10.989], [3.284, 7.019, 8.545], [5.412, 4.876, 8.416], [3.91, 10.093, 11.758], [0.565, 1.544, 9.896], [2.238, 5.253, 15.996], [1.871, 3.975, 7.1], [0.349, 6.368, 17.729], [6.883, 3.196, 6.136], [2.12, 4.49, 11.853], [4.06, 0.155, 14.945], [3.531, 8.483, 6.409], [3.582, 5.133, 11.996], [0.426, 2.668, 5.375], [5.068, 5.193, 12.603], [5.512, 3.273, 8.53], [0.095, 1.511, 8.363], [9.562, 6.965, 10.469], [7.868, 7.528, 12.243], [1.206, 5.601, 11.178], [3.949, 1.857, 14.942], [6.562, 4.777, 6.006], [3.942, 0.882, 17.813], [6.179, 4.984, 16.019], [8.472, 10.206, 9.362], [9.449, 0.382, 8.265], [4.343, 6.039, 6.33], [8.344, 2.953, 5.528], [8.048, 1.908, 13.412], [5.567, 2.663, 10.032], [5.452, 6.81, 12.884], [0.892, 5.282, 7.201], [4.426, 1.811, 6.288], [4.299, 2.592, 7.712], [5.72, 2.302, 5.44], [7.562, 1.382, 23.064], [0.657, 2.387, 19.358], [2.309, 0.238, 23.483], [9.164, -0.224, 18.002], [4.061, 1.388, 23.063], [1.005, 1.175, 17.625], [2.365, 10.145, 18.253], [2.306, 5.492, 23.491], [0.558, 2.642, 21.484], [9.309, 7.932, 23.432], [5.808, 3.757, 19.816], [8.488, 8.275, 14.958], [4.084, 2.361, 19.224], [5.813, 0.238, 23.486], [2.309, 3.876, 19.743], [4.006, 8.847, 17.918], [9.232, 3.041, 13.278], [2.13, 1.891, 16.131], [5.89, 6.466, 19.642], [0.556, 5.167, 21.676], [4.056, 6.642, 23.061], [0.48, 7.728, 19.389], [9.309, 9.299, 21.954], [5.735, -0.24, 17.886], [7.497, 7.739, 19.392], [1.291, 4.08, 13.191], [5.938, 4.975, 18.116], [7.763, 3.751, 17.92], [9.306, 5.49, 23.494], [0.558, 1.385, 23.064], [5.81, 9.303, 21.958], [5.734, 1.18, 19.546], [5.808, 5.494, 23.49], [9.417, 3.849, 19.816], [7.552, 8.979, 17.787], [0.538, 9.138, 17.999], [7.561, -0.083, 21.666], [5.808, 2.68, 23.438], [9.309, 2.676, 23.446], [2.308, 9.306, 21.954], [2.305, 7.933, 23.427], [0.558, 7.893, 21.474], [7.559, 6.639, 23.063], [0.558, -0.08, 21.668], [9.308, 4.049, 21.971], [7.568, 2.64, 21.485], [5.805, 7.934, 23.433], [5.859, 7.636, 15.636], [4.059, 7.894, 21.475], [2.301, 8.965, 19.883], [7.462, 2.27, 19.347], [5.809, 9.013, 19.755], [7.178, 2.235, 14.73], [4.137, 7.541, 19.4], [9.592, 0.048, 16.082], [7.563, 7.889, 21.476], [4.058, 5.166, 21.678], [7.458, 0.969, 17.784], [4.062, -0.08, 21.67], [5.808, 4.054, 21.968], [2.31, 2.679, 23.438], [0.735, 8.486, 15.165], [7.522, 6.352, 17.752], [0.39, 3.76, 17.751], [0.557, 6.641, 23.06], [9.24, 9.046, 19.808], [5.598, 3.107, 15.416], [9.307, 0.233, 23.484], [4.192, 5.964, 17.903], [7.56, 5.166, 21.677], [2.306, 4.052, 21.967], [4.06, 2.642, 21.481], [7.364, 6.712, 15.418], [2.603, -0.064, 15.727], [0.766, 1.59, 12.504], [2.254, 5.13, 17.8], [0.633, 2.31, 14.973], [10.096, 9.629, 14.4], [5.165, 4.149, 13.782], [3.96, 10.076, 13.401], [8.751, 0.433, 13.491], [2.678, 0.493, 11.218], [7.093, 2.0, 12.105], [9.291, 5.076, 17.984], [2.245, 6.55, 19.414], [6.357, 5.135, 11.531], [5.28, 0.284, 11.256], [2.334, 1.219, 19.712]]}, "run_times": ["melt and quench of 2 cells with the learned potential PET-MAD, 64 runs (160 atoms): 1,976 to 4,891 s each on 4 vCPUs (AMD EPYC, Intel Xeon).", "r²SCAN relaxation, 128 runs (160 atoms): 357 to 4,882 s each on 16 vCPUs (AMD EPYC, Intel Xeon).", "HSE06 single point, 4 runs (160 atoms): 571 to 777 s each on 16 vCPUs (AMD EPYC)."]}